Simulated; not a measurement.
{"series": "The resistivity of foreign atoms on the Cu site of Cu", "what_changes": "the foreign element", "about": "These values are gathered from the members' own records, and the series may have further members that aren't given here. A pair of members is compared in the methods that have both. The methods disagree on it if two put it in opposite orders, each by more than any stated margin, and it's otherwise too close to tell if one is within that margin. Signs are counted likewise. A percentage is null where the mean size is within the margin. Agreement between methods doesn't show that they're right.", "quantities": [{"quantity": "the added resistivity in the dilute limit, in µΩ·cm per at.%, as a mean over directions", "methods_and_checks": ["The cold residual resistivity of a lone relaxed defect, by plane-wave PAW DFT, with no spin–orbit coupling. This method passed its lab check on elemental metals. The main method differed from the measured residual resistivities of 67 solutes and vacancies, in 12 elemental metals, by 30% on average, where our limit for passing is 35%. The 6 vacancies were off by a factor of 1.6 on average (5 too high), and the 12 solutes in cobalt by a factor of 1.6 on average (11 too low). The worst was a magnetic solute, too low by a factor of 4.9 in r²SCAN, but within a quarter in three other functionals. The main method differed from 6 less certain values, among them Ru's only two, by a factor of 2.3 on average. We found no measurement for Rh, Ir or a compound."], "members": [{"member": "H bound to a vacancy on the Cu site", "r²SCAN": 2.99, "PBEsol": 2.74, "RPBE": 3.04, "LAK": 3.38}, {"member": "Be", "r²SCAN": 0.568, "PBEsol": 0.563, "RPBE": 0.577, "LAK": 0.621}, {"member": "B", "r²SCAN": 2.63, "PBEsol": 2.52, "RPBE": 2.75, "LAK": 2.92}, {"member": "C bound to a vacancy on the Cu site", "r²SCAN": 8.51, "PBEsol": 8.31, "RPBE": 8.63, "LAK": 8.94}, {"member": "N bound to a vacancy on the Cu site", "r²SCAN": 9.84, "PBEsol": 9.73, "RPBE": 9.89, "LAK": 10.1}, {"member": "O bound to a vacancy on the Cu site", "r²SCAN": 7.74, "PBEsol": 7.72, "RPBE": 7.72, "LAK": 7.82}, {"member": "F", "note": "Another form lies within 0.04 eV, and may be the real one.", "r²SCAN": 5.13, "PBEsol": 5.04, "RPBE": 5.0, "LAK": 5.23}, {"member": "Mg", "r²SCAN": 0.687, "PBEsol": 0.68, "RPBE": 0.595, "LAK": 0.6}, {"member": "Al", "r²SCAN": 1.15, "PBEsol": 1.07, "RPBE": 1.12, "LAK": 1.31}, {"member": "Si", "r²SCAN": 3.35, "PBEsol": 3.15, "RPBE": 3.47, "LAK": 3.76}, {"member": "P", "r²SCAN": 6.75, "PBEsol": 6.52, "RPBE": 6.95, "LAK": 7.21}, {"member": "S", "r²SCAN": 9.14, "PBEsol": 9.09, "RPBE": 9.19, "LAK": 9.3}, {"member": "Cl", "r²SCAN": 8.8, "PBEsol": 8.89, "RPBE": 8.56, "LAK": 8.68}, {"member": "Ar", "r²SCAN": 6.83, "PBEsol": 6.82, "RPBE": 6.37, "LAK": 6.71}, {"member": "Ca", "r²SCAN": 4.62, "PBEsol": 4.63, "RPBE": 4.13, "LAK": 4.44}, {"member": "Sc", "r²SCAN": 6.55, "PBEsol": 6.69, "RPBE": 6.25, "LAK": 6.26}, {"member": "Ti", "r²SCAN": 11.7, "PBEsol": 11.8, "RPBE": 11.6, "LAK": 11.4}, {"member": "V", "note": "The functionals differ widely here. A magnetic defect's scattering depends on how near each puts its spin-split levels to the Fermi level, so the first one's value is no surer than the others'.", "r²SCAN": 9.49, "PBEsol": 12.9, "RPBE": 10.8}, {"member": "Cr", "note": "The functionals differ widely here. A magnetic defect's scattering depends on how near each puts its spin-split levels to the Fermi level, so the first one's value is no surer than the others'.", "r²SCAN": 3.09, "PBEsol": 4.74, "RPBE": 3.47}, {"member": "Mn", "note": "The functionals differ widely here. A magnetic defect's scattering depends on how near each puts its spin-split levels to the Fermi level, so the first one's value is no surer than the others'.", "r²SCAN": 2.54, "PBEsol": 4.18, "RPBE": 3.21}, {"member": "Fe", "note": "Its final runs have a smearing of 0.03 eV, in place of our usual 0.1, unless this note says otherwise. The functionals differ widely here. A magnetic defect's scattering depends on how near each puts its spin-split levels to the Fermi level, so the first one's value is no surer than the others'.", "r²SCAN": 4.75, "PBEsol": 7.66, "RPBE": 6.74}, {"member": "Co", "note": "Its final runs have a smearing of 0.03 eV, in place of our usual 0.1, unless this note says otherwise. The functionals differ widely here. A magnetic defect's scattering depends on how near each puts its spin-split levels to the Fermi level, so the first one's value is no surer than the others'.", "r²SCAN": 1.35, "PBEsol": 5.82, "RPBE": 5.38}, {"member": "Ni", "r²SCAN": 0.723, "PBEsol": 0.705, "RPBE": 0.731, "LAK": 0.77}, {"member": "Zn", "r²SCAN": 0.263, "PBEsol": 0.256, "RPBE": 0.262, "LAK": 0.279}, {"member": "Ga", "r²SCAN": 1.22, "PBEsol": 1.15, "RPBE": 1.25, "LAK": 1.39}, {"member": "Ge", "r²SCAN": 3.29, "PBEsol": 3.13, "RPBE": 3.42, "LAK": 3.66}, {"member": "As", "r²SCAN": 6.17, "PBEsol": 5.97, "RPBE": 6.38, "LAK": 6.53}, {"member": "Se", "r²SCAN": 8.67, "PBEsol": 8.56, "RPBE": 8.8, "LAK": 8.89}, {"member": "Br", "r²SCAN": 9.44, "PBEsol": 9.49, "RPBE": 9.32, "LAK": 9.43}, {"member": "Y", "r²SCAN": 8.43, "PBEsol": 8.53, "RPBE": 7.89, "LAK": 8.21}, {"member": "Zr", "r²SCAN": 12.4, "PBEsol": 12.5, "RPBE": 12.2, "LAK": 12.3}, {"member": "Nb", "note": "Its r²SCAN energy of formation is about 0.3 eV lower than in the small cell, and so may not have converged.", "r²SCAN": 16.6, "PBEsol": 16.6, "RPBE": 16.8, "LAK": 16.7}, {"member": "Mo", "note": "In r²SCAN the large cell's run didn't converge, or left the magnetic state that it began in.", "r²SCAN": 17.8, "PBEsol": 17.9, "RPBE": 18.3}, {"member": "Ru", "r²SCAN": 9.14, "PBEsol": 9.17, "RPBE": 9.22, "LAK": 9.18}, {"member": "Rh", "r²SCAN": 3.49, "PBEsol": 3.58, "RPBE": 3.51, "LAK": 3.4}, {"member": "Pd", "r²SCAN": 0.774, "PBEsol": 0.814, "RPBE": 0.771, "LAK": 0.727}, {"member": "Ag", "r²SCAN": 0.101, "PBEsol": 0.104, "RPBE": 0.096, "LAK": 0.11}, {"member": "In", "r²SCAN": 0.842, "PBEsol": 0.799, "RPBE": 0.837, "LAK": 0.925}, {"member": "Sb", "r²SCAN": 4.72, "PBEsol": 4.5, "RPBE": 4.86, "LAK": 5.19}, {"member": "Te", "r²SCAN": 7.3, "PBEsol": 7.06, "RPBE": 7.47, "LAK": 7.7}, {"member": "I", "r²SCAN": 9.36, "PBEsol": 9.2, "RPBE": 9.41, "LAK": 9.61}, {"member": "La", "note": "Its r²SCAN energy of formation is about 0.3 eV lower than in the small cell, and so may not have converged.", "r²SCAN": 12.5, "PBEsol": 12.3, "RPBE": 11.8, "LAK": 12.4}, {"member": "Hf", "r²SCAN": 10.4, "PBEsol": 10.6, "RPBE": 10.1, "LAK": 9.96}, {"member": "Ta", "note": "Its r²SCAN energy of formation is about 0.3 eV lower than in the small cell, and so may not have converged.", "r²SCAN": 15.1, "PBEsol": 15.2, "RPBE": 15.2, "LAK": 14.9}, {"member": "W", "note": "Its r²SCAN energy of formation is about 0.3 eV lower than in the small cell, and so may not have converged.", "r²SCAN": 17.6, "PBEsol": 17.7, "RPBE": 18.1, "LAK": 17.6}, {"member": "Re", "r²SCAN": 16.5, "PBEsol": 16.5, "RPBE": 16.9, "LAK": 16.7}, {"member": "Os", "r²SCAN": 11.5, "PBEsol": 11.5, "RPBE": 11.6, "LAK": 11.8}, {"member": "Ir", "r²SCAN": 5.31, "PBEsol": 5.37, "RPBE": 5.27, "LAK": 5.43}, {"member": "Pt", "note": "Spin–orbit coupling, which these values lack, raises the small cell's by 16%.", "r²SCAN": 1.6, "PBEsol": 1.65, "RPBE": 1.54, "LAK": 1.59}, {"member": "Au", "note": "Spin–orbit coupling, which these values lack, raises the small cell's by 34%.", "r²SCAN": 0.335, "PBEsol": 0.34, "RPBE": 0.305, "LAK": 0.334}, {"member": "Bi", "r²SCAN": 4.46, "PBEsol": 4.32, "RPBE": 4.73, "LAK": 4.9}], "agreement": {"margin": 0.1, "PBEsol against r²SCAN": {"on_each_member's_sign": {"agree": 51, "disagree": 0}, "on_each_pair's_order": {"agree": 1216, "disagree": 37, "too_close_to_tell": 22}, "mean_difference": 0.245, "mean_absolute_difference_as_percent_of_the_mean_size": 5.5, "mean_absolute_difference_in_changes_between_members_as_percent_of_their_mean_size": 11.3}, "RPBE against r²SCAN": {"on_each_member's_sign": {"agree": 50, "disagree": 0, "too_close_to_tell": 1}, "on_each_pair's_order": {"agree": 1223, "disagree": 24, "too_close_to_tell": 28}, "mean_difference": 0.162, "mean_absolute_difference_as_percent_of_the_mean_size": 4.8, "mean_absolute_difference_in_changes_between_members_as_percent_of_their_mean_size": 9.3}, "LAK against r²SCAN": {"on_each_member's_sign": {"agree": 45, "disagree": 0}, "on_each_pair's_order": {"agree": 964, "disagree": 8, "too_close_to_tell": 18}, "mean_difference": 0.0905, "mean_absolute_difference_as_percent_of_the_mean_size": 2.9, "mean_absolute_difference_in_changes_between_members_as_percent_of_their_mean_size": 4.7}}}]}